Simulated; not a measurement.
{"film": "amorphous In–Ga–Zn oxide (In:Ga:Zn = 2:1:1)", "defect": "one F in place of an O", "series": "F atoms in place of O in amorphous In–Ga–Zn oxide (In:Ga:Zn = 2:1:1), from site to site", "method": "Plane-wave PAW DFT in our DFT code, at the one k-point (¼, ¼, ¼) and at the film's own fixed lattice. r²SCAN found the structures, with the middle of a smooth cutoff at 330 eV in the searches and then at 540 eV. HSE06, DD-PBE0 and HISS are single points at those structures, at 510 eV. DD-PBE0 has 1/ε∞ = 0.267 of exact exchange, by the film's calculated ε∞, and HISS is a double range-separated hybrid. An even number of electrons was relaxed without spin, and then tested for a lower magnetic state in r²SCAN, but not in the hybrids. \"HSE06, relaxed\" is no single point, but has each structure converged again in HSE06. At each charge DFT relaxed starting structures about the site. Where a first round of those gave a form of the wanted sort, with an even number of electrons, a learned potential proposed more. The lowest form of that sort was taken, which needn't be the lowest in the cell. Where hops were searched, it then settled, step by step, into any lower minimum that it reaches with its charge kept, either over less than 0.2 eV or, if that minimum is no hop away, by a way no higher than its lowest hop. The film wasn't annealed about it. At +1 it's the ion F⁻ at the chosen O's site, or within 2.5 Å of it. At −1, r²SCAN searched for a form that traps two further electrons on metals, of which one lies within 4.2 Å of that site or of the ion. Where there is none, or the level (+1/−1) lies over the conduction edge, it's a shallow donor as far as this search shows, and any such trap is at most metastable. Its starts had the ion at or beside its site, so that form and level are for an ion that has had no time to diffuse away. Parting into a neutral vacancy and a distant ion is often lower, and is estimated apart, where both were calculated. That adds the vacancy's formation energy to that of the added ion that is its cell's lowest in r²SCAN, with no interaction or barrier. Charge 0 wasn't searched, since all three traps of one electron that we tested gave it to the band in a larger cell. A formation energy has the Fermi level at the same method's conduction edge, counts F from ½F₂ and O from ½O₂ at rest, and has Kumagai and Oba's correction for a charge's images. A level (q/q′) is the Fermi level at which those charges' lowest forms tie. Unless they say otherwise, levels are counted from the same method's conduction edge in the perfect cell, with its atoms at rest, so a positive one is in the band. The valence edge is that cell's highest filled level, and a level under it means that the holes would rather be in the band. Two charges' forms may lie at different places, and what is calculated from both then includes the energy of that move. The edges are from a 2×2×2 mesh through Γ. Electrons that spread over more than a quarter of the atoms are the band's, and give no value. Atoms' charges and spins, lengths and harmonic wavenumbers are r²SCAN's, the last with all but the defect's own atoms held. A free energy adds the ideal gases, those atoms' modes and an O₂'s spin states, less the chosen O's three modes for each O of the film that those atoms include or replace, and no other change in the film's vibrations or edges. To see whether the glass itself had relaxed, each of r²SCAN's forms was undone and relaxed, which can miss a gain. A form one hop away wasn't, and may include one. It's the end of a hop that was recorded, and others may end lower. In, Ga and Zn count as bonded to O, F or N within 2.65, 2.35 and 2.5 Å, and to Cl within 0.35 more. Two anions are bonded within 2.1 Å, or 2.3 with Cl. A metal's count of O leaves out an added O₂. Its bond to O is broken or made if it passes that length by 0.15 Å on both sides. Coordinates are in Å from the middle of the defect's anions, or from the O that has most of a lone hole, as are a form's distances to the chosen site and to other forms. The film's change leaves out any atom that is added or taken out, with its bonds.", "film's_making": "The film is modelled by 8 cubic, periodic and stoichiometric cells of 171 atoms, with no surface and no hydrogen of their own. A learned potential cooled each from a melt, at 10 K/ps from 1,900 to 700 K, at no pressure. r²SCAN relaxed the cells to zero pressure, though a cube keeps a shear stress of about 1 GPa, and aged them: it put a vacancy (neutral, and +2) or a proton at each O, or a hydride beside each metal atom, relaxed, undid that and relaxed again, and kept any form that was over 0.04 eV lower with no O–O or metal–metal bond. A wider search can still find lower ones. A sputtered or ALD film isn't made so, and its structure may differ.", "known_errors": "At 30 sites of ten such defects in three compositions, r²SCAN's search was repeated with up to twice the starts and other random shakes. Of their 55 forms, 51 kept their energy within 0.05 eV. The other four differed by 0.3 to 0.5 eV (20 to 35% of r²SCAN's mean gap), two each way, so a search can miss a lower form. The two that fell were among the five traps beside F or Cl, so the level (+1/−1) may well be too high, there by 0.15 eV. In cells four times as large, relaxed again in r²SCAN at the lower cutoff and with no new search, 55 formation energies moved by 0.13 eV, and 39 levels by 0.12 (root mean squares; both about 9% of that gap). Those of charged added O, of two holes and of two trapped electrons moved by up to 0.5. At the same structures, 16 r²SCAN levels differed in VASP by 0.04 eV, and 47 formation energies by 0.08 (root mean squares; 3 and 6% of that gap). From each method's conduction edge, 27 two-electron levels of added O, and of N, F or Cl in an O's place, lay on average 0.60 eV higher in r²SCAN than in the RPA with G₀W₀'s edge, and 0.42 higher in HSE06 (20 and 14% of G₀W₀'s gap). DD-PBE0's and HISS's differed from the RPA's by 2 and 4% of it (root mean squares).", "lab_check": "No energy or level of this defect in an amorphous film was compared with a measurement, so those and their trends with composition are unchecked. In crystals, the enthalpies of making ZnF₂ and GaF₃ from their metals' oxides and F₂, with O₂ given off, were compared with measured ones, at 298 K and with r²SCAN's harmonic modes. HSE06's were 2.5% off (0.05 eV for each F; a root mean square), within our bar of 0.2 eV, r²SCAN's and DD-PBE0's 3%, and HISS's 6%. In crystalline In₂O₃ and ZnO, r²SCAN's search found no form that traps further electrons. That agrees with measured films of In₂O₃ and (Mg,Zn)O, in which F is a shallow donor, though most of their F gives no carrier. HSE06's gap of amorphous InGaZnO₄ is 21% under measured ones, and DD-PBE0's and HISS's are 8 to 9% over.", "cell": {"atoms": "In36 Ga18 Zn18 O99", "side_Å": 13.0, "film's_density_g/cm³": 6.1}, "site": "cell 4, site 132 (In2Zn2), an O that was chosen at random, apart from its cell's others, though its defect then led to a lower form of the cell", "that_O_in_the_perfect_film": {"its_metals_(and_how_many_O_each_has)": "Zn at 1.88 Å (4 O), Zn at 2.00 Å (4 O), In at 2.15 Å (5 O), In at 2.15 Å (5 O)", "Bader_charge_e": -1.27, "electron's_potential_energy_over_the_mean_at_O_eV": -0.49, "atoms_within_3.5_Å_of_it_xyz": "O 0.00 0.00 0.00; Zn 0.20 1.86 0.25; Zn -1.64 -0.39 1.07; In 1.31 -1.03 1.35; In -1.17 -0.29 -1.78; O -1.11 -2.28 0.73; O -2.90 -0.07 -0.36; O -1.20 2.52 -0.93; O 2.41 0.73 1.58; O 0.13 0.87 -3.13; O 1.74 2.66 -0.78; O -0.99 -2.43 -2.03; O 2.20 -2.49 0.29; O 0.14 -1.57 3.00"}, "cell's_gap_eV": {"r²SCAN": 1.18, "HSE06": 2.2, "DD-PBE0": 3.05, "HISS": 3.12, "HSE06, relaxed": 2.32}, "calculated_static_permittivity_in_the_correction": 13.8, "charges": [{"charge": "+1", "starting_structures": "26", "it_is": "a fluoride ion", "its_anions": [{"atom": "F", "its_metals_(and_how_many_O_each_has)": "Zn at 2.14 Å (4 O), In at 2.20 Å (5 O), In at 2.22 Å (4 O)"}], "from_the_chosen_site_Å": 0.27, "film's_change": {"furthest_move": "O by 2.09 Å", "move_over_0.5_Å": "17 O, 3 Zn, 7 In and 1 Ga", "bonds_broken": "10 In–O, 2 Ga–O and 3 Zn–O", "bonds_made": "8 In–O, 2 Ga–O and 5 Zn–O"}, "atoms_within_3.5_Å_xyz": "F 0.00 0.00 0.00; Zn -0.41 1.91 0.87; In 1.11 -1.12 1.54; In -1.23 -0.40 -1.81; Zn -2.18 -0.67 1.44; O -1.06 -2.24 1.06; O 1.33 2.53 -0.34; O 0.12 0.84 -2.78; O -1.65 1.00 2.18; O 2.18 0.65 1.84; O -2.87 -0.50 -0.32; O -1.65 2.42 -0.57; O -0.94 -2.46 -1.83; O 1.90 -2.66 0.52", "its_own_atoms'_wavenumbers_cm⁻¹": [346, 286, 207], "of_which_the_images'_correction_in_r²SCAN_eV": 0.07, "to_add_for_a_free_energy_eV": {"against": "1 bar of F₂ and 0.2 bar of O₂"}}, {"charge": "−1", "starting_structures": "37, of which 19 shared their charge with a band, or had no bond to hold it", "it_is": "a fluoride ion, with two electrons trapped near it", "its_anions": [{"atom": "F", "its_metals_(and_how_many_O_each_has)": "In at 2.14 Å (4 O), In at 2.26 Å (4 O)"}], "trapped_electrons": {"of_the_highest_filled_level": "Zn with 3 O has 15% (and gains 0.40 e), Zn with 3 O has 14% (and gains 0.45 e), In with 4 O has 9% (and gains 0.28 e)", "closest_of_those_metals": "Zn–Zn at 2.41 Å, against 3.01 in the perfect film"}, "from_the_chosen_site_Å": 1.7, "film's_change": {"furthest_move": "O by 0.83 Å", "move_over_0.5_Å": "2 O", "bonds_broken": "1 In–O"}, "its_own_atoms'_wavenumbers_cm⁻¹": [340, 255, 172], "trapped_electrons'_Kohn–Sham_level_from_the_conduction_edge_eV": {"r²SCAN": -0.59, "HSE06": -1.24, "DD-PBE0": -2.03, "HISS": -1.83, "HSE06, relaxed": -1.21}, "of_which_the_images'_correction_in_r²SCAN_eV": 0.07, "to_add_for_a_free_energy_eV": {"against": "1 bar of F₂ and 0.2 bar of O₂", "100 °C": -0.09}}], "between_the_charges'_forms_in_r²SCAN_Å": {"+1 and −1": 1.5}, "notes": ["Adding this defect and undoing it lowered the cell by 0.98 eV in r²SCAN, so the search began again from the lower cell, in which the chosen O may have moved, and all values are counted from that.", "At charge +1, this is the form into which it settled while its hops were searched, 1.29 eV under the first search's lowest in r²SCAN. ", "In r²SCAN, HSE06, DD-PBE0, HISS and relaxed HSE06 it's a shallow donor here, unless the ion can leave its site behind, and this form at −1 is at most metastable.", "HSE06's relaxation of the perfect film moved an atom by 0.7 Å, so its formation energies may include a change of the film's own."], "note_on_the_runs": "A run of rough relaxations has up to four, with the time of all and the steps of the longest.", "run_times": ["rough r²SCAN relaxations of a search, in our DFT code, 125 runs (171 atoms): 62 to 3,322 s each on 4 vCPUs (AMD EPYC, AMD EPYC 9755, Intel Xeon).", "relaxations with a learned potential, and not DFT, 4 runs (171 atoms): 6 to 9 s each on one shared H100.", "r²SCAN relaxation and single point, in our DFT code, 9 runs (171 atoms): 211 to 602 s each on 8 vCPUs (AMD EPYC, AMD EPYC 9755, Intel Xeon).", "single points in HSE06, DD-PBE0, HISS, with the search for lower states, in our DFT code, 5 runs (171 atoms): 40 to 65 s each on one H100.", "HSE06 relaxation and single point, in our DFT code, 5 runs (171 atoms): 24 to 57 s each on one H100.", "r²SCAN force constants by finite differences, in our DFT code, 6 runs (171 atoms): 241 to 386 s each on 8 vCPUs (AMD EPYC, AMD EPYC 9755, Intel Xeon).", "the molecule F₂ in each method, with its modes, in our DFT code (2 atoms): 270 s on 8 vCPUs (AMD EPYC).", "the molecule O₂ in each method, in our DFT code (2 atoms): 291 s on 8 vCPUs (AMD EPYC).", "rough r²SCAN relaxations of a search, in our DFT code (171 atoms): 51 s on 8 vCPUs (AMD EPYC).", "single points in r²SCAN, HSE06, DD-PBE0, HISS, with the search for lower states, in our DFT code (171 atoms): 129 s on one H100.", "single points in HSE06, with the search for lower states, in our DFT code (171 atoms): 39 s on one H100.", "r²SCAN relaxation and single point, in our DFT code (171 atoms): 14 s on one H200."]}